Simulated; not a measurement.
{"formula": "Zr3Au4", "space_group": "I4/mmm", "property": "plasma frequency and Fermi velocity", "method": {"name": "r²SCAN", "program": "The DFT code and BoltzTraP2 26.3.1", "known_error": "In our tests on 28 metals, its plasma frequencies missed the measured ones by 13% in the median and were mostly too high, most of all in the magnets Fe and FeSn, at 1.7 and 2.6 times the measured."}, "notes": ["BoltzTraP2 interpolated the bands from 1003 irreducible k-points. The sums over the Fermi surface are at 300 K, without spin–orbit coupling. The plasma frequency is Drude's, unscreened. All electrons are taken to have one mean free path λ, which isn't calculated. Correlations that make electrons heavier are left out."], "values": {"plasma_frequency_eV": 3.47, "rms_fermi_velocity_1e5_m_per_s": 4.66, "resistivity_times_mean_free_path_1e-16_ohm_m2": 19.8, "lowest_plasma_frequency_eV": 1.76, "highest_plasma_frequency_eV": 4.06, "resistivity_times_mean_free_path_along_best_axis_1e-16_ohm_m2": 14.3, "resistivity_times_mean_free_path_along_worst_axis_1e-16_ohm_m2": 84.6}, "structure": {"cell": {"a": 3.556, "c": 21.497}, "sites": [["Zr", "2a", 0, 0, 0], ["Zr", "4e", 0, 0, 0.2943], ["Au", "4e", 0, 0, 0.1392], ["Au", "4e", 0, 0, 0.4322]], "relaxed_in": "r²SCAN", "starting_structure": "a calculated one from the Alexandria database"}, "ground_state": {"method": "r²SCAN", "program": "dft", "energy_above_hull_meV_per_atom": 19, "magnetic_order": "none"}, "notes_on_the_results": {"notes": ["The plasma frequency is 4.06 eV in the ab plane and 1.76 along c, with a root mean square of 3.47. On their own k-mesh, these sums have 0.41 states per eV and atom at the Fermi level.", "The resistivity times λ is 14.3 × 10⁻¹⁶ Ω m² in the ab plane and 84.6 along c, with a harmonic mean of 19.8."]}, "run_times": {"this_property": ["r²SCAN single point with band energies, 2 runs (7 atoms, 324 k-points): 17 s (bands at 72 k-points) and 23 s (bands at 157 k-points) on 4 vCPUs (AMD EPYC).", "r²SCAN single point with band energies, 5 runs (7 atoms, 324 k-points): from 11 s (bands at 335 k-points) to 21 s (bands at 1,003 k-points) on 16 vCPUs (AMD EPYC), summing to 73 s.", "BoltzTraP2, band interpolation and Boltzmann transport, 4 runs (7 atoms, 4 bands): from 3 s (157 irreducible k-points) to 8 s (1,003 irreducible k-points) on 4 vCPUs (AMD EPYC), summing to 19 s.", "Together these used 23 vCPU-minutes."]}}